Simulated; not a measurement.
{"formula": "La7GaBi2N2", "space_group": "I4/mmm", "property": "Bader charges", "method": {"name": "r²SCAN+rVV10, with Bader's analysis of the density", "program": "our DFT code", "known_error": "In our tests on over 100 crystals, our DFT code's and VASP's mean charges of an element differed by 0.01 e in the median, and by about 0.3 e at most, in perchlorates, where our DFT code's match a calculation with all the electrons."}, "notes": ["Sites are numbered by element in the order of the structure's list, and are given only where an element's atoms differ by 0.05 e or more.", "A Bader charge is not an oxidation state: in a salt it's usually smaller, and in an alloy it also counts how the atoms share the space.", "Our own script averages the atoms' charges, and gives any maximum of the density on a bond between two like atoms of a non-metal or metalloid to those atoms.", "Electrons between the atoms, as in an electride, count as an atom's unless the density has a maximum there.", "The values leave out spin–orbit coupling."], "structure": {"cell": {"a": 5.013, "c": 26.811}, "sites": [["La", "2a", 0, 0, 0], ["La", "4e", 0, 0, 0.1909], ["La", "8g", 0, 0.5, 0.0881], ["Ga", "2b", 0, 0, 0.5], ["Bi", "4e", 0, 0, 0.3182], ["N", "4e", 0, 0, 0.0998]], "relaxed_in": "r²SCAN+rVV10", "starting_structure": "a calculated one from the Alexandria database"}, "values": {"mean_charges_e": {"La": 1.28, "Ga": -1.84, "Bi": -1.74, "N": -1.82}, "charges_of_unlike_sites_e": {"La1": 0.92, "La2": 1.53, "La3": 1.24}, "mean_basin_volumes_Å3": {"La": 24.8, "Ga": 35.4, "Bi": 49.8, "N": 14.3}}, "ground_state": {"method": "r²SCAN+rVV10", "program": "our DFT code", "energy_above_hull_meV_per_atom": 19, "magnetic_order": "none"}, "run_times": {"this_property": ["Our DFT code, r²SCAN+rVV10 single point with Bader charges (12 atoms, 256 k-points): 56 s on 4 vCPUs (AMD EPYC)."]}}